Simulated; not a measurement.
{"formula": "Y8AsTe4Se3", "space_group": "R-3m", "property": "Bader charges", "method": {"name": "r²SCAN+rVV10, with Bader's analysis of the density", "program": "our DFT code", "known_error": "In our tests on over 100 crystals, our DFT code's and VASP's mean charges of an element differed by 0.01 e in the median, and by about 0.3 e at most, in perchlorates, where our DFT code's match a calculation with all the electrons."}, "notes": ["A Bader charge is not an oxidation state: in a salt it's usually smaller, and in an alloy it also counts how the atoms share the space.", "Our own script averages the atoms' charges, and gives any maximum of the density on a bond between two like atoms of a non-metal or metalloid to those atoms.", "Electrons between the atoms, as in an electride, count as an atom's unless the density has a maximum there.", "The values leave out spin–orbit coupling."], "structure": {"cell": {"a": 8.359, "c": 20.937}, "sites": [["Y", "6c", 0, 0, 0.2614], ["Y", "18h", 0.1642, 0.8358, 0.0717], ["As", "3a", 0, 0, 0], ["Te", "3b", 0, 0, 0.5], ["Te", "9d", 0.5, 0, 0.5], ["Se", "9e", 0.5, 0, 0]], "relaxed_in": "r²SCAN+rVV10", "starting_structure": "a calculated one from the Alexandria database"}, "values": {"mean_charges_e": {"Y": 1.66, "As": -2.16, "Te": -1.47, "Se": -1.75}, "mean_basin_volumes_Å3": {"Y": 16.6, "As": 33.5, "Te": 40.0, "Se": 31.9}}, "ground_state": {"method": "r²SCAN+rVV10", "program": "our DFT code", "energy_above_hull_meV_per_atom": 27, "magnetic_order": "none"}, "run_times": {"this_property": ["Our DFT code, r²SCAN+rVV10 single point with Bader charges (16 atoms, 8×8×8 k-mesh): 83 s on 16 vCPUs (Intel Xeon)."]}}